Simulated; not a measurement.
{"formula": "CoGe13Si17P", "space_group": "P1", "property": "altermagnetism and spin splitting", "method": {"name": "r²SCAN", "program": "dft", "known_error": "Its classing of a given order agreed with a second analysis for all 137 antiferromagnets in our tests, so it is as sure as the calculated order and structure."}, "notes": ["These values belong to the calculated collinear order, which may well not be the real one, and another order would have others.", "The remaining notes are on the crystal's structure and ground state.", "r²SCAN puts the magnetic metals Cr, Fe and Co too low in energy beside many of their compounds, so one that has been made can seem unstable, most of all where that element is among its competing phases.", "r²SCAN can choose the wrong magnetic order, or give one to a crystal that really has none."], "caution": "The crystal's structure or ground state is in some doubt; see the notes after the results.", "structure": {"cell": {"a": 6.779, "b": 10.288, "c": 10.273, "alpha": 81.1, "beta": 70.92, "gamma": 83.66}, "sites": [["Co", "1a", 0.0101, 0.002, -0.002], ["Ge", "1a", 0.0252, 0.5104, 0.495], ["Ge", "1a", 0.0255, 0.3794, 0.8814], ["Ge", "1a", 0.0322, 0.1222, 0.6344], ["Ge", "1a", 0.1369, 0.191, 0.0283], ["Ge", "1a", 0.1468, 0.085, 0.3896], ["Ge", "1a", 0.1548, 0.334, 0.6412], ["Ge", "1a", 0.5229, 0.695, 0.4372], ["Ge", "1a", 0.5199, 0.1913, 0.9436], ["Ge", "1a", 0.5266, 0.5694, 0.8128], ["Ge", "1a", 0.5297, 0.0668, 0.3071], ["Ge", "1a", 0.6506, 0.1418, 0.7036], ["Ge", "1a", 0.6537, 0.2777, 0.3253], ["Ge", "1a", 0.6555, 0.653, 0.1951], ["Si", "1a", 0.0282, 0.7558, 0.7456], ["Si", "1a", 0.0264, 0.8825, 0.3655], ["Si", "1a", 0.0278, 0.265, 0.2506], ["Si", "1a", 0.033, 0.6401, 0.1167], ["Si", "1a", 0.1479, 0.7145, 0.5115], ["Si", "1a", 0.1513, 0.8467, 0.1266], ["Si", "1a", 0.1507, 0.5865, 0.8886], ["Si", "1a", 0.1539, 0.4668, 0.2583], ["Si", "1a", 0.1555, 0.9466, 0.7797], ["Si", "1a", 0.5229, 0.8286, 0.056], ["Si", "1a", 0.5227, 0.4495, 0.1835], ["Si", "1a", 0.5244, 0.9393, 0.6845], ["Si", "1a", 0.5283, 0.3195, 0.5635], ["Si", "1a", 0.6508, 0.5203, 0.5772], ["Si", "1a", 0.651, 0.3955, 0.9566], ["Si", "1a", 0.6587, 0.7754, 0.8248], ["Si", "1a", 0.6578, 0.8956, 0.4509], ["P", "1a", 0.6629, 0.017, 0.0728]], "relaxed_in": "r²SCAN", "starting_structure": "a calculated one from the Open Quantum Materials Database"}, "values": {"is_altermagnet": false, "largest_spin_moment_within_a_sphere_μB": 1.36}, "ground_state": {"method": "r²SCAN", "program": "dft", "energy_above_hull_meV_per_atom": 88, "magnetic_order": "antiferromagnetic"}, "notes_on_the_results": {"notes": ["In the calculated order, spins are opposed in all of the Co–Co pairs at 6.78 Å. The real crystal's pattern can be another.", "It isn't an altermagnet, since a translation takes one spin's atoms to the other's, which makes the two spins' bands the same at every k-point. None of the orders that were searched is one.", "The remaining notes are on the crystal's structure and ground state.", "Calculated moments can open a gap as narrow as this crystal's in one that is really a metal, as r²SCAN's do in TaSe₂, though a real gap may also be wider."]}}